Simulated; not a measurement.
{"material": "amorphous SiO₂/largely crystalline HfO₂ with an oxide layer of 75% Ga and 25% Sm", "family": "dipole layers between amorphous silica and largely crystalline hafnia", "design": {"dopant": "Ga", "codopant": "Sm", "share": 25}, "added_cations_1e14_per_cm2": {"Ga": 5.44, "Sm": 1.81}, "method": "Learned potentials made this structure. NEP89 quenched the two films, and PET-MAD relaxed them, and then, with every mass set to 25 u, melted the middle of the stack at 5000 K, held it at 3200 K for 4.5 ps, cooled it to 1400 K in 9 ps and then to 100 K, and relaxed it. r²SCAN in our DFT code at 500 eV (PAW, Γ point, dipole correction) then relaxed it for up to 12 steps, towards 0.12 eV/Å. Atoms tagged 0 stayed where the potentials put them, and those tagged 2 moved as one body. The undoped stacks' and crystalline oxides' values were calculated beforehand in our DFT code, with the same PAW files. A threshold shift is the vacuum step of a blank, which is the same stack with a layer of HfO₂, less this stack's. The learned potential is poor for open 4f shells, so it melted Y in place of Sm, and only the DFT relaxation tells the two apart. There Sm is trivalent, with its 4f electrons held in the core, so their levels are left out of the gap.", "check_against_measurements": "This method missed its check: for six elements, differences between mean shifts were 0.32 V off, where 0.25 was allowed and predicting no change gives 0.44. That supports a large change's direction, and not its size. The other quantities are unchecked. No measured shift was compared for Ga. No measured shift was compared for Sm.", "limits": "There is no silicon channel, gate metal or fixed charge, and the layer was put at the interface by hand. The potentials have no explicit long-range electrostatics. PET-MAD's energies favour large dipoles more than r²SCAN's do, so it probably exaggerates differences between layers. The slab's free faces can set its gap. The melt's height is fixed by an assumed volume for each oxide, which the added thickness mostly repeats.", "note": "This is one small glass. Its step scatters from glass to glass by 0.6 to 1.2 V, depending on the layer, so only the mean of many is a prediction. A state's shares are as our DFT code divides it among the atoms, and another division would give other shares.", "caution": "Some of these results are doubtful; see the notes after them.", "zero_of_the_shifts": "The blank only adds HfO₂ to HfO₂, which should shift nothing, yet its vacuum step lies 0.26 ± 0.05 V from that of the stack with no layer, for an unknown cause. So the zero of these shifts is unsure by about that much, and those from the blank were mostly more negative than the measured ones. This layer's mean shift is negative from the blank and positive from the stack with no layer, so the calculation doesn't show which way it moves a threshold.", "threshold_shift_of_all_cells_V": {"mean": -0.118, "standard_error": 0.086, "cells": 127, "mean_from_the_stack_with_no_layer": 0.145}, "r2SCAN": {"vacuum_step_hafnia_less_silica_eV": -1.767, "slab_gap_eV": 4.006, "highest_filled_state_shares": {"O": 0.95, "Si": 0.02, "Hf": 0.0, "Ga": 0.01, "Sm": 0.01}, "lowest_empty_state_shares": {"O": 0.56, "Si": 0.03, "Hf": 0.2, "Ga": 0.19, "Sm": 0.01}, "threshold_shift_V": 0.223, "largest_force_left_eV_per_angstrom": 0.433, "dopants": {"Ga": {"effective_coordination_number": 4.12, "oxygen_bond_angstrom": 1.868, "share_of_its_oxygens_on_Si": 0.4, "share_of_its_oxygens_on_Hf": 0.65}, "Sm": {"effective_coordination_number": 4.15, "oxygen_bond_angstrom": 2.245, "share_of_its_oxygens_on_Si": 0.7, "share_of_its_oxygens_on_Hf": 0.4}}, "Si_O_Si_bridges": 40, "oxygens_on_one_Si": 16, "O_O_bonds": 0}, "structure_from_the_learned_potentials": {"cell_angstrom": [10.5, 10.5, 29.0], "elements": "O Si Si Si O O O Si O O O O O O O Si O O Si Si O O Si O O Si O O Si O Si O Si O Si O O O Si O O O O O Si Si O O O Si O O O O Si O O Si O O O O O Si O Si O Si Si Si O O O O O Hf O Hf O O Hf Hf Hf Hf Hf O O O Hf O O O O Hf O Hf O O O O O O O O O O O O O Hf O Hf Hf O Hf Hf O O O O Hf Hf O O O Hf O O Hf O Hf Hf Hf O O O Hf O O O O Hf O O O O Ga Ga O O O O Ga Sm O O Ga Ga Sm O O Ga O O", "tags": "11101010011010101100010010001110100001111110111101101010100001010011101011112111111121212122222122121222122212212221111121112221112222112212212111111111111111111111", "positions_angstrom": [[7.289, 5.203, 14.294], [7.354, 9.939, 10.234], [3.557, 6.428, 10.279], [6.634, 8.382, 7.578], [9.695, 9.169, 14.346], [3.826, 2.789, 8.893], [7.292, 9.342, 11.792], [9.465, 2.589, 8.346], [0.504, 2.255, 7.882], [1.538, 9.102, 12.924], [2.444, 6.729, 9.087], [0.215, 10.23, 7.84], [6.452, 0.782, 10.252], [9.564, 5.928, 6.158], [8.92, 10.174, 9.944], [0.152, 10.073, 6.204], [9.868, 0.517, 12.162], [7.397, 2.145, 12.309], [8.408, 1.641, 5.909], [4.251, 2.934, 7.353], [5.741, 6.997, 7.58], [5.203, 0.711, 12.54], [5.97, 5.375, 7.501], [7.142, 5.053, 6.437], [8.008, 6.389, 10.251], [5.689, 0.572, 6.171], [8.088, 7.968, 7.035], [10.138, 7.206, 8.469], [9.889, 0.809, 10.576], [3.006, 7.286, 11.559], [6.485, 5.805, 10.3], [8.391, 1.663, 7.544], [3.722, 3.281, 10.457], [6.766, 9.087, 9.02], [2.854, 0.858, 6.217], [1.548, 0.157, 5.545], [4.211, 0.313, 5.501], [3.488, 4.855, 10.531], [0.881, 7.092, 9.497], [9.602, 7.324, 12.153], [5.141, 6.772, 10.083], [3.269, 9.886, 11.302], [5.134, 2.896, 11.116], [4.683, 4.481, 7.054], [9.939, 2.773, 16.546], [2.174, 2.573, 13.106], [2.855, 3.532, 14.184], [9.358, 2.235, 9.943], [3.076, 2.492, 6.292], [6.264, 6.116, 13.407], [0.287, 5.915, 10.424], [6.43, 4.784, 8.937], [1.076, 8.512, 10.307], [9.149, 4.119, 7.949], [3.77, 10.458, 12.729], [2.651, 0.53, 7.827], [0.605, 2.307, 13.48], [9.586, 7.378, 6.936], [9.504, 0.503, 5.51], [8.792, 3.213, 5.51], [6.974, 1.133, 5.32], [2.58, 2.726, 11.527], [6.045, 9.573, 6.665], [6.121, 1.707, 11.535], [5.433, 1.809, 7.208], [8.686, 4.574, 6.456], [5.141, 0.564, 16.43], [2.157, 8.673, 11.489], [9.349, 6.05, 11.197], [1.196, 0.878, 8.461], [0.956, 0.766, 10.06], [10.424, 8.464, 6.038], [8.398, 2.397, 20.09], [9.593, 3.143, 18.069], [5.136, 10.149, 19.348], [4.928, 6.252, 18.173], [10.169, 1.249, 21.864], [3.248, 3.843, 19.612], [4.845, 7.68, 19.988], [5.161, 4.942, 19.661], [4.744, 1.257, 18.214], [6.785, 3.743, 19.404], [9.997, 8.96, 19.375], [0.578, 0.149, 13.713], [6.669, 5.028, 23.253], [8.207, 4.997, 19.761], [4.92, 8.98, 23.617], [0.247, 5.959, 19.109], [4.92, 7.612, 22.147], [9.233, 3.865, 15.586], [3.164, 3.777, 21.667], [6.669, 6.496, 21.858], [10.172, 3.777, 21.67], [10.168, 5.026, 23.256], [3.167, 1.248, 21.862], [6.999, 1.053, 15.966], [4.916, 3.731, 23.618], [1.421, 8.976, 23.619], [6.28, 7.685, 17.829], [10.168, 6.496, 21.863], [4.855, 2.466, 19.974], [1.421, 3.73, 23.63], [1.418, 0.919, 23.68], [8.419, 0.923, 23.678], [6.936, 7.663, 13.563], [8.415, 6.174, 23.676], [6.676, 3.775, 21.67], [4.92, 0.921, 23.672], [2.918, 5.641, 18.861], [4.919, 2.362, 22.146], [6.676, 9.025, 21.664], [10.028, 4.278, 19.678], [1.418, 7.611, 22.144], [1.418, 6.173, 23.677], [8.419, 7.613, 22.145], [1.498, 6.645, 17.766], [6.86, 2.745, 15.089], [1.583, 7.388, 15.648], [1.412, 3.09, 19.961], [1.454, 8.294, 19.794], [10.169, 10.273, 23.25], [3.341, 9.02, 19.416], [2.833, 0.254, 18.317], [0.009, 0.385, 18.702], [3.17, 6.497, 21.862], [6.671, 10.277, 23.249], [10.171, 9.026, 21.663], [7.218, 10.252, 14.524], [2.761, 4.0, 16.148], [8.446, 7.848, 20.039], [1.418, 2.364, 22.153], [8.421, 2.366, 22.151], [3.168, 10.273, 23.249], [8.424, 3.731, 23.628], [1.226, 4.974, 16.715], [6.501, 4.775, 17.487], [3.168, 5.026, 23.254], [6.672, 1.248, 21.859], [3.952, 5.621, 16.404], [4.92, 6.173, 23.68], [8.422, 8.98, 23.62], [6.694, 8.748, 19.424], [3.168, 9.025, 21.662], [3.376, 7.907, 17.702], [8.142, 10.054, 18.818], [3.558, 2.962, 17.704], [8.584, 8.436, 13.037], [7.277, 4.343, 15.92], [9.06, 1.35, 16.473], [10.388, 8.186, 17.538], [9.17, 4.69, 11.978], [4.307, 9.277, 13.741], [1.295, 0.703, 17.392], [8.714, 3.333, 13.395], [6.792, 1.961, 18.025], [4.79, 6.348, 13.94], [6.15, 9.443, 13.361], [8.748, 1.306, 18.624], [3.672, 7.58, 15.269], [1.083, 10.292, 15.742], [1.037, 2.36, 16.476], [0.245, 8.605, 15.787], [6.314, 5.445, 11.897], [2.665, 0.957, 13.422]]}, "structure_after_r2SCAN": {"cell_angstrom": [10.5, 10.5, 29.0], "elements": "O Si Si Si O O O Si O O O O O O O Si O O Si Si O O Si O O Si O O Si O Si O Si O Si O O O Si O O O O O Si Si O O O Si O O O O Si O O Si O O O O O Si O Si O Si Si Si O O O O O Hf O Hf O O Hf Hf Hf Hf Hf O O O Hf O O O O Hf O Hf O O O O O O O O O O O O O Hf O Hf Hf O Hf Hf O O O O Hf Hf O O O Hf O O Hf O Hf Hf Hf O O O Hf O O O O Hf O O O O Ga Ga O O O O Ga Sm O O Ga Ga Sm O O Ga O O", "tags": "11101010011010101100010010001110100001111110111101101010100001010011101011112111111121212122222122121222122212212221111121112221112222112212212111111111111111111111", "positions_angstrom": [[7.329, 4.986, 14.253], [7.317, 9.965, 10.204], [3.55, 6.422, 10.294], [6.634, 8.382, 7.578], [9.871, 8.987, 14.449], [3.826, 2.789, 8.893], [7.166, 9.206, 11.634], [9.465, 2.589, 8.346], [0.504, 2.255, 7.882], [1.484, 9.161, 12.839], [2.464, 6.711, 9.071], [0.215, 10.23, 7.84], [6.39, 0.789, 10.193], [9.564, 5.928, 6.158], [8.891, 10.234, 9.994], [0.152, 10.073, 6.204], [9.901, 0.582, 12.231], [7.444, 2.097, 12.184], [8.408, 1.641, 5.909], [4.251, 2.934, 7.353], [5.741, 6.997, 7.58], [5.195, 0.773, 12.523], [5.97, 5.375, 7.501], [7.142, 5.053, 6.437], [8.011, 6.44, 10.228], [5.689, 0.572, 6.171], [8.088, 7.968, 7.035], [10.138, 7.206, 8.469], [9.894, 0.828, 10.62], [2.986, 7.32, 11.54], [6.519, 5.789, 10.282], [8.391, 1.663, 7.544], [3.745, 3.292, 10.439], [6.766, 9.087, 9.02], [2.854, 0.858, 6.217], [1.548, 0.157, 5.545], [4.211, 0.313, 5.501], [3.438, 4.85, 10.564], [0.91, 7.124, 9.468], [9.574, 7.654, 12.011], [5.149, 6.734, 10.136], [3.294, 9.902, 11.24], [5.164, 2.945, 11.086], [4.683, 4.481, 7.054], [10.222, 2.394, 16.152], [2.286, 2.48, 13.017], [3.132, 3.396, 14.01], [9.387, 2.272, 9.964], [3.076, 2.492, 6.292], [6.354, 5.89, 13.318], [0.301, 6.031, 10.477], [6.43, 4.784, 8.937], [1.137, 8.575, 10.196], [9.149, 4.119, 7.949], [3.822, 10.45, 12.662], [2.651, 0.53, 7.827], [0.732, 2.337, 13.457], [9.586, 7.378, 6.936], [9.504, 0.503, 5.51], [8.792, 3.213, 5.51], [6.974, 1.133, 5.32], [2.618, 2.618, 11.438], [6.045, 9.573, 6.665], [6.106, 1.715, 11.486], [5.433, 1.809, 7.208], [8.686, 4.574, 6.456], [5.508, 0.027, 16.144], [2.151, 8.722, 11.437], [9.355, 6.273, 11.218], [1.196, 0.878, 8.461], [0.944, 0.765, 10.06], [10.424, 8.464, 6.038], [8.653, 1.894, 19.853], [9.823, 2.42, 17.734], [5.41, 9.648, 19.075], [5.156, 5.77, 17.996], [10.418, 0.719, 21.611], [3.524, 3.29, 19.352], [5.09, 7.194, 19.759], [5.379, 4.434, 19.5], [5.048, 0.734, 17.91], [7.022, 3.267, 19.182], [10.241, 8.474, 19.147], [0.594, 0.125, 13.85], [6.918, 4.498, 22.999], [8.502, 4.442, 19.493], [5.169, 8.45, 23.364], [0.506, 5.345, 18.897], [5.169, 7.082, 21.894], [9.422, 3.663, 15.498], [3.414, 3.247, 21.414], [6.918, 5.965, 21.605], [10.421, 3.247, 21.417], [10.417, 4.496, 23.002], [3.416, 0.718, 21.608], [7.309, 0.701, 15.596], [5.165, 3.2, 23.364], [1.67, 8.446, 23.365], [6.506, 7.197, 17.584], [10.417, 5.966, 21.609], [5.16, 1.922, 19.694], [1.67, 3.199, 23.376], [1.667, 0.389, 23.426], [8.668, 0.393, 23.425], [6.981, 7.44, 13.455], [8.664, 5.644, 23.423], [6.925, 3.245, 21.416], [5.169, 0.391, 23.418], [3.161, 5.065, 18.591], [5.168, 1.832, 21.893], [6.925, 8.495, 21.41], [10.297, 3.648, 19.386], [1.667, 7.081, 21.891], [1.667, 5.643, 23.423], [8.668, 7.083, 21.891], [1.709, 6.16, 17.576], [6.979, 2.438, 14.952], [1.783, 6.926, 15.485], [1.68, 2.496, 19.688], [1.691, 7.771, 19.571], [10.418, 9.743, 22.997], [3.581, 8.571, 19.224], [3.117, -0.17, 18.147], [0.216, -0.103, 18.393], [3.42, 5.967, 21.609], [6.92, 9.746, 22.995], [10.42, 8.495, 21.41], [7.464, 9.881, 14.084], [3.086, 3.658, 15.969], [8.696, 7.349, 19.783], [1.667, 1.834, 21.9], [8.67, 1.836, 21.898], [3.417, 9.742, 22.995], [8.673, 3.201, 23.375], [1.472, 4.511, 16.497], [6.681, 4.294, 17.357], [3.417, 4.495, 23.0], [6.922, 0.717, 21.606], [4.245, 5.252, 16.21], [5.17, 5.643, 23.426], [8.671, 8.449, 23.367], [6.944, 8.239, 19.171], [3.417, 8.494, 21.408], [3.568, 7.434, 17.571], [8.389, 9.548, 18.561], [3.873, 2.445, 17.431], [8.574, 8.558, 13.163], [7.48, 4.017, 15.772], [9.489, 1.028, 15.512], [10.614, 7.666, 17.358], [9.215, 4.996, 12.143], [4.337, 9.188, 13.593], [1.589, 0.345, 17.218], [8.964, 3.217, 13.177], [7.193, 1.422, 17.685], [4.839, 6.117, 13.737], [6.094, 9.093, 13.104], [8.964, 0.797, 18.426], [3.873, 7.413, 15.159], [1.514, 9.822, 15.665], [1.337, 1.949, 16.185], [0.527, 8.214, 15.633], [6.414, 5.249, 11.811], [2.689, 0.872, 13.415]]}, "notes_on_the_results": {"known_limit": "Where our DFT code holds a lanthanide's 4f shell in the core, it uses pslibrary's PAW files with an added f projector. That projector was set by agreement with VASP, so a repeat in VASP isn't wholly independent. "}, "run_times": ["melt and quench of 2 cells with the learned potential PET-MAD, 64 runs (164 atoms): 2,119 to 5,181 s each on 4 vCPUs (AMD EPYC, Intel Xeon).", "r²SCAN relaxation in our DFT code, 128 runs (164 atoms): 123 to 855 s each on 16 vCPUs (AMD EPYC, Intel Xeon).", "HSE06 single point in our DFT code, 4 runs (164 atoms): 440 to 937 s each on 16 vCPUs (AMD EPYC, Intel Xeon)."]}